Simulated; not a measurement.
{"formula": "La5GeTe4", "space_group": "I4/m", "property": "electric field gradients and quadrupole couplings", "method": {"name": "r²SCAN+rVV10", "program": "dft", "known_error": "In our tests on 74 crystals, 83 quadrupole couplings of various elements lay typically 10% from the measured ones, and within 25% four times in five, though small ones can be far off."}, "notes": ["The gradients are for atoms at rest. Vzz is the tensor's principal value of largest size. A coupling is the size of eQVzz/h, for the isotope's tabulated quadrupole moment Q (Stone, IAEA, INDC(NDS)-0833, 2021). A site's number counts its element's sites in the structure's order.", "Spin–orbit coupling is left out, which can move the gradients at and beside Te. In our tests it moved some heavy elements' by next to nothing, and Bi's in Bi₂Se₃ by over half."], "caution": "Some of these results are doubtful; see the notes after them.", "values": {"sites": {"La1": {"Vzz_1e21_V_per_m2": -7.42, "asymmetry": 0.0, "Vzz_axis": "along c (towards a neighbouring Ge)", "isotope": "139La", "quadrupole_coupling_size_MHz": 37.0, "highest_NQR_line_MHz": 7.92}, "La2": {"Vzz_1e21_V_per_m2": -4.19, "asymmetry": 0.38, "Vzz_axis": "at right angles to c (along its bonds to Ge and Te)", "isotope": "139La", "quadrupole_coupling_size_MHz": 20.9, "highest_NQR_line_MHz": 4.41}, "Ge": {"Vzz_1e21_V_per_m2": 4.04, "asymmetry": 0.0, "isotope": "73Ge", "quadrupole_coupling_size_MHz": 19.2, "highest_NQR_line_MHz": 3.19}, "Te": {"Vzz_1e21_V_per_m2": 3.06, "asymmetry": 0.0}}}, "structure": {"cell": {"a": 10.174, "c": 6.419}, "sites": [["La", "2a", 0, 0, 0], ["La", "8h", 0.2178, 0.4028, 0], ["Ge", "2b", 0, 0, 0.5], ["Te", "8h", 0.0941, 0.6963, 0]], "relaxed_in": "r²SCAN+rVV10", "starting_structure": "a calculated one from the Alexandria database"}, "ground_state": {"method": "r²SCAN+rVV10", "program": "dft", "energy_above_hull_meV_per_atom": 7, "magnetic_order": "none"}, "notes_on_the_results": {"notes": ["At Ge and Te, a coarser mesh of k-points may change the gradient by up to a quarter, or by 0.04 × 10²¹ V/m² where it is small."]}, "run_times": {"this_property": ["r²SCAN+rVV10 single point with electric field gradients, 2 runs (10 atoms): 20 s (640 k-points) and 28 s (1,215 k-points) on 16 vCPUs."]}}